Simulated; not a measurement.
{"formula": "Eu2Zn2As3", "space_group": "C2/m", "property": "optical response and colour of a metal", "method": {"name": "r²SCAN", "program": "dft", "known_error": "In our tests on 21 metals, its reflectance near 633 nm missed the measured one by 4 percentage points in the median, but by 19 to 28 in copper, TiN and AuAl₂, and in an earlier test by 38 in VN."}, "notes": ["The spectrum is that of independent particles, without local fields or spin–orbit coupling. The free electrons' damping isn't calculated, but taken as 0.1 eV. The transitions between bands are smeared by 0.1 eV, and their lifetimes, which would smooth peaks and dips, are left out.", "A reflectance is a flat surface's at normal incidence, and the colour is that of its mirror reflection in daylight. They and ε are means over polarisations. The film is free-standing and has that mean ε, and the sunlight is AM1.5G. The sphere is far smaller than the wavelength, and a value for a range is a mean over photon energy.", "These are the figures of the magnetic order that is given, and can change much with that order. The plasma energy and colour can be far off if the moments are false. r²SCAN misplaces the f levels of Eu, so the transitions from or to them are unreliable.", "The remaining notes are on the crystal's structure and ground state.", "r²SCAN can make the volume of a compound of divalent Eu 5% too small.", "r²SCAN can choose the wrong magnetic order in a metal."], "caution": "Some of these results are doubtful; see the notes after them.", "structure": {"cell": {"a": 15.82, "b": 4.223, "c": 11.816, "beta": 126.1}, "sites": [["Eu", "4i", 0.1037, 0, 0.4488], ["Eu", "4i", 0.233, 0, 0.836], ["Zn", "4i", 0.0901, 0, 0.1547], ["Zn", "4i", 0.4571, 0, 0.1845], ["As", "4i", 0.1122, 0, 0.961], ["As", "4i", 0.3458, 0, 0.6979], ["As", "4i", 0.4198, 0, 0.3704]], "relaxed_in": "r²SCAN", "starting_structure": "a measured one from the Crystallography Open Database"}, "values": {"unscreened_plasma_energy_of_free_electrons_eV": null, "polarisation_of_plasmon_and_onset": "none, as they are those of the mean ε", "lowest_plasmon_eV": null, "interband_onset_eV": null, "reflectance_percent": {"450 nm": 39, "550 nm": 35, "633 nm": 34, "650 nm": 34}, "permittivity_at_633_nm": {"ε1": 12, "ε2": 6.1}, "interband_ε2": {"0.5 eV": 18, "0.75 eV": 8.5, "1 eV": 7.6, "1.25 eV": 5.5, "1.5 eV": 6.2, "2 eV": 6.2, "3 eV": 12, "5 eV": 11}, "colour_CIELAB": {"L*": 66, "a*": 0, "b*": -5, "C*": 5}, "sunlight_absorbed_by_an_opaque_piece_percent": 65, "daylight_through_a_10_nm_film_percent": 43, "width_of_hyperbolic_range_eV": 0.0, "absorption_of_a_small_sphere_in_water_um2_per_um3": {"400 to 700 nm": 7.2, "700 to 1350 nm": 3.8}, "mean_interband_ε2_from_800_to_2500_nm": 8.2}, "ground_state": {"method": "r²SCAN", "program": "dft", "energy_above_hull_meV_per_atom": 4, "magnetic_order": "ferromagnetic", "kind_of_order_is_decided_in_this_method": false}, "notes_on_the_results": {"notes": ["In this method it is a semimetal, whose few free carriers depend on how the Fermi level is smeared. Their plasma energy comes out about 1.0 eV (1.3 along b, 0.9 at 48° from c and 0.7 at 11° from a), which is too rough to count as a value, and the plasmon gets none either.", "Up to 8 eV, the mean ε₂ of the transitions between bands has a local peak of 15 at 4.3 eV. It is already over 1 at 0.3 eV, the lowest energy that is looked at, so no onset is given.", "The absorption of a small sphere of it in water has no strong, clear peak between 0.5 and 5 eV, but rises to 49 μm² per μm³ by 5 eV. The sphere's plasmon needs ε₁ near −3.5 and a small ε₂.", "From 4.38 eV to 5.23 eV, ε₁ is negative for one polarisation and positive for another. But to count as hyperbolic it has to be larger in size than ε₂ in both, and no such range is 0.05 eV wide. Within that stretch it comes nearest at 4.52 eV, where ε is −2.8 + 17i at 25° from c and 2.0 + 13i at 11° from a.", "The remaining notes are on the crystal's structure and ground state.", "The magnetic order is undecided, since the lowest states are too close to rank with confidence.", "r²SCAN puts europium's filled 4f states too high, which often closes a gap, and then makes its magnetic order unreliable. In that functional the crystal's electrons nearly fill whole bands, so the real one may well be a semiconductor."]}, "run_times": {"this_property": ["r²SCAN single point with independent-particle optics (14 atoms, 320 k-points, 138 empty bands, spin-polarised): 3.1 h on 16 vCPUs (AMD EPYC)."]}}